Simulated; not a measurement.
{"material": "amorphous MgTiO₃ on GaN", "family": "amorphous insulators on GaN and silicon carbide", "design": {"channel": "GaN", "host": "Mg", "guest": "Ti", "share": 0.5, "nitrogen": 0}, "what": "one cell of amorphous MgTiO₃", "formula": "Mg23Ti23O69", "method": "Quenched from the melt with the learned potential PET-MAD, which also gave the vibrations, and relaxed with its cell in r²SCAN (our DFT code). The gap with vibrations is from one snapshot, so its difference from the gap at rest is noisy. A gap is at Γ. It passes over one filled level for every 20 anions, and up to as many empty ones that are spread over fewer than ten atoms. The optical permittivity is from r²SCAN in VASP.", "check_against_measurements": {"summary": "Barriers for holes were compared with 18 photoemission values from three groups, mostly of simple oxides on GaN. A change of insulator within one group's values was 0.63 eV off, against 1.03 eV for predicting no change, but among the metal oxides alone it was hardly better than predicting no change. Barriers for electrons failed the same check (1.6 eV off, no better than no change), and oxynitrides, the interface's own dipole and the other properties are unchecked.", "properties": {"barrier for holes": {"bar": "missed, with an error in a change of 0.63 eV, where 0.5 was allowed and predicting no change gives 1.03", "least_change_taken_as_resolved": "0.65 eV"}}, "failed": {"barrier for electrons": "an error in a change of 1.63 eV, against a bar of 0.50 and 1.60 for predicting no change"}}, "known_limit": "Against 12 measured cases on GaN and SiC, ten of this method's conduction edges were within about 0.8 eV, as often high as low. MgO's was about 3 eV too low, and that of an oxide of Al and Ti 1.5 eV too high. So a change in the barrier for electrons between insulators was no better than predicting none.", "caveats": ["By our own rule, a cell is partly crystallised if its cations' strongest Bragg peak is over half a perfect crystal's. Glassy ones have 0.15 to 0.4 of it, and some lie between.", "The hybrid's gaps of these glasses can miss those of real films by about 2 eV either way. Silica's is 9.9 eV against a measured 8.9 (Afanas'ev and Stesmans, 2000), and MgO's barriers on GaN are 2.3 eV for holes and 0.1 for electrons, against a measured 1.2 and 2.8 (Supardan and colleagues, 2019)."], "quench_ps": 14.7, "partly_crystallised": false, "density_g_cm3": 3.393, "optical_permittivity_zz": 4.041, "gap_ev": {"r2scan": 3.289, "hse06": 4.741, "dielectric_dependent_pbe0": 5.488, "dielectric_dependent_pbe0_with_vibrations": 5.042}, "cations": {"Mg": {"anions_around": 5.043, "median_bond_angstrom": 2.055}, "Ti": {"anions_around": 5.348, "median_bond_angstrom": 1.926}}, "largest_force_left_ev_angstrom": 0.034, "structure_from_learned_potential": {"lattice_angstrom": [[11.08, 0.0, 0.0], [0.0, 11.08, 0.0], [0.0, 0.0, 11.08]], "sites_fractional": [["O", 0.1535, 0.5734, 0.3599], ["O", 0.9664, 0.6387, 0.211], ["O", 0.3336, 0.9727, 0.0578], ["O", 0.1875, 0.4553, 0.5729], ["Mg", 0.2686, 0.3966, 0.4086], ["O", 0.5701, 0.2188, 0.6053], ["O", 0.4243, 0.8282, 0.6111], ["Mg", 0.9348, 0.2453, 0.0876], ["Ti", 0.8833, 0.6853, 0.084], ["Mg", 0.9364, 0.179, 0.7442], ["O", 0.6661, 0.2731, 0.2682], ["Mg", 0.2546, 0.9859, 0.8757], ["Ti", 0.1048, 0.5987, 0.5175], ["O", 0.3718, 0.0939, 0.6291], ["Mg", 0.7008, 0.3573, 0.8426], ["O", 0.1972, 0.0628, 0.2545], ["Mg", 0.4204, 0.6854, 0.4995], ["Ti", 0.5051, 0.6849, 0.2422], ["Mg", 0.3278, 0.5047, 0.6851], ["Mg", 0.419, 0.1965, 0.4754], ["O", 0.4979, 0.5634, 0.6217], ["O", 0.9341, 0.111, 0.9132], ["O", 0.7397, 0.4281, 0.4535], ["O", 0.6535, 0.9665, 0.5397], ["Ti", 0.8, 0.2994, 0.3569], ["Ti", 0.469, 0.4197, 0.9576], ["O", 0.7388, 0.6282, 0.581], ["O", 0.4966, 0.6427, 0.076], ["O", 0.7069, 0.44, 0.6907], ["O", 0.6131, 0.546, 0.278], ["O", 0.2629, 0.7161, 0.0617], ["Mg", 0.5769, 0.3908, 0.5572], ["O", 0.1124, 0.211, 0.74], ["Ti", 0.2014, 0.5709, 0.9361], ["Ti", 0.6268, 0.1234, 0.186], ["O", 0.7219, 0.7544, 0.1077], ["Ti", 0.6338, 0.593, 0.7133], ["Ti", 0.903, 0.0718, 0.4626], ["O", 0.3511, 0.5416, 0.8801], ["O", 0.8045, 0.1126, 0.1172], ["O", 0.1622, 0.5206, 0.1068], ["O", 0.241, 0.2182, 0.4608], ["O", 0.1252, 0.3306, 0.2883], ["O", 0.4409, 0.0207, 0.4236], ["Mg", 0.0856, 0.3822, 0.6954], ["Ti", 0.697, 0.1099, 0.6351], ["O", 0.6785, 0.7235, 0.8114], ["O", 0.5986, 0.1075, 0.0169], ["O", 0.0419, 0.7541, 0.5208], ["O", 0.752, 0.1872, 0.7785], ["Ti", 0.0032, 0.6857, 0.7973], ["Ti", 0.2793, 0.7987, 0.7083], ["Ti", 0.9516, 0.9446, 0.9256], ["Ti", 0.7553, 0.1331, 0.9517], ["O", 0.1669, 0.6897, 0.8048], ["Ti", 0.2123, 0.6658, 0.2192], ["O", 0.7646, 0.1772, 0.4786], ["O", 0.3616, 0.6513, 0.3134], ["O", 0.9471, 0.1918, 0.3472], ["O", 0.4523, 0.3657, 0.4379], ["Mg", 0.1935, 0.262, 0.8942], ["Mg", 0.5074, 0.3822, 0.2672], ["O", 0.2659, 0.6648, 0.5945], ["Mg", 0.0082, 0.4782, 0.2872], ["O", 0.3364, 0.4026, 0.2372], ["O", 0.5707, 0.0311, 0.7339], ["O", 0.9574, 0.8444, 0.7813], ["O", 0.9891, 0.6455, 0.9507], ["O", 0.3362, 0.1384, 0.8661], ["O", 0.1407, 0.8041, 0.2547], ["O", 0.5548, 0.3987, 0.0891], ["O", 0.1088, 0.9572, 0.9625], ["O", 0.4512, 0.839, 0.2004], ["Mg", 0.0199, 0.9079, 0.6157], ["Mg", 0.7609, 0.9257, 0.1099], ["Mg", 0.4195, 0.1511, 0.0254], ["Ti", 0.7006, 0.615, 0.4101], ["O", 0.0715, 0.058, 0.4932], ["O", 0.4642, 0.1524, 0.2023], ["Mg", 0.1553, 0.9364, 0.1302], ["Ti", 0.858, 0.474, 0.5918], ["O", 0.1863, 0.932, 0.6926], ["Mg", 0.6339, 0.8975, 0.8295], ["O", 0.8731, 0.378, 0.2226], ["Mg", 0.9751, 0.7791, 0.3491], ["O", 0.1071, 0.259, 0.0542], ["O", 0.6564, 0.9791, 0.2488], ["O", 0.5931, 0.5245, 0.8753], ["Mg", 0.702, 0.8797, 0.3903], ["Ti", 0.403, 0.8212, 0.032], ["O", 0.8015, 0.7187, 0.3563], ["Mg", 0.7313, 0.4198, 0.1144], ["O", 0.5729, 0.7339, 0.4044], ["O", 0.3313, 0.3267, 0.0097], ["Ti", 0.4853, 0.9751, 0.5734], ["O", 0.774, 0.567, 0.0214], ["O", 0.9277, 0.859, 0.0741], ["O", 0.7897, 0.3035, 0.9849], ["O", 0.7686, 0.9595, 0.925], ["Ti", 0.2149, 0.3636, 0.1391], ["O", 0.5527, 0.8317, 0.9677], ["O", 0.9579, 0.5081, 0.46], ["O", 0.9191, 0.3355, 0.6449], ["Mg", 0.196, 0.1177, 0.6144], ["Ti", 0.6363, 0.6709, 0.9807], ["Mg", 0.3817, 0.0025, 0.2558], ["O", 0.8801, 0.9336, 0.3869], ["O", 0.8802, 0.0438, 0.632], ["O", 0.9775, 0.5662, 0.6836], ["Ti", 0.1265, 0.1679, 0.3547], ["O", 0.3474, 0.8347, 0.852], ["O", 0.5343, 0.2922, 0.8702], ["O", 0.1393, 0.4438, 0.8574], ["O", 0.368, 0.3317, 0.7037], ["Ti", 0.4432, 0.2017, 0.7481]]}, "structure_after_r2scan": {"lattice_angstrom": [[11.194, 0.255, 0.003], [0.255, 11.028, -0.225], [0.003, -0.225, 10.968]], "sites_fractional": [["O", 0.149, 0.5703, 0.3583], ["O", 0.9534, 0.6333, 0.2113], ["O", 0.3394, 0.9762, 0.0601], ["O", 0.1866, 0.4552, 0.572], ["Mg", 0.264, 0.3936, 0.4074], ["O", 0.5668, 0.2177, 0.605], ["O", 0.4236, 0.8283, 0.6119], ["Mg", 0.9346, 0.2457, 0.0768], ["Ti", 0.8816, 0.681, 0.0794], ["Mg", 0.9372, 0.1808, 0.7465], ["O", 0.6624, 0.278, 0.2689], ["Mg", 0.2536, 0.9867, 0.8836], ["Ti", 0.0984, 0.5956, 0.5182], ["O", 0.3732, 0.0914, 0.6289], ["Mg", 0.6975, 0.3601, 0.8424], ["O", 0.2007, 0.0543, 0.254], ["Mg", 0.42, 0.6802, 0.4998], ["Ti", 0.5073, 0.6866, 0.2453], ["Mg", 0.3276, 0.5016, 0.6833], ["Mg", 0.4186, 0.1949, 0.4814], ["O", 0.4976, 0.5569, 0.6197], ["O", 0.9318, 0.1148, 0.9203], ["O", 0.7414, 0.429, 0.4513], ["O", 0.6591, 0.9623, 0.5416], ["Ti", 0.8015, 0.2973, 0.3519], ["Ti", 0.4657, 0.4223, 0.957], ["O", 0.7361, 0.6266, 0.586], ["O", 0.4993, 0.649, 0.0732], ["O", 0.7094, 0.436, 0.6879], ["O", 0.6327, 0.5559, 0.2662], ["O", 0.2606, 0.7273, 0.0703], ["Mg", 0.5822, 0.3854, 0.5471], ["O", 0.1112, 0.2097, 0.7401], ["Ti", 0.1986, 0.5769, 0.9346], ["Ti", 0.6279, 0.1273, 0.1864], ["O", 0.7253, 0.7592, 0.1049], ["Ti", 0.6307, 0.5888, 0.7134], ["Ti", 0.9087, 0.0725, 0.4584], ["O", 0.3497, 0.5435, 0.8821], ["O", 0.7986, 0.1156, 0.1199], ["O", 0.1621, 0.528, 0.103], ["O", 0.2418, 0.2158, 0.4611], ["O", 0.125, 0.3262, 0.2834], ["O", 0.4496, 0.0183, 0.4229], ["Mg", 0.0867, 0.3805, 0.6914], ["Ti", 0.6982, 0.1088, 0.6311], ["O", 0.679, 0.7199, 0.8145], ["O", 0.5957, 0.1106, 0.0177], ["O", 0.0386, 0.7546, 0.5247], ["O", 0.7527, 0.1864, 0.7779], ["Ti", 0.0044, 0.6898, 0.7943], ["Ti", 0.2816, 0.7976, 0.7072], ["Ti", 0.9547, 0.9466, 0.9334], ["Ti", 0.7496, 0.1368, 0.951], ["O", 0.1653, 0.6928, 0.8035], ["Ti", 0.2185, 0.6584, 0.2249], ["O", 0.7648, 0.1762, 0.4763], ["O", 0.3663, 0.651, 0.317], ["O", 0.9506, 0.1932, 0.3481], ["O", 0.448, 0.3609, 0.4371], ["Mg", 0.2009, 0.2692, 0.8856], ["Mg", 0.4891, 0.3556, 0.2601], ["O", 0.2679, 0.663, 0.5939], ["Mg", 0.003, 0.4748, 0.2854], ["O", 0.3263, 0.4135, 0.2388], ["O", 0.5719, 0.0333, 0.7345], ["O", 0.9596, 0.8507, 0.7831], ["O", 0.9907, 0.6426, 0.9453], ["O", 0.3388, 0.1339, 0.8676], ["O", 0.1352, 0.7944, 0.2643], ["O", 0.5461, 0.4025, 0.0924], ["O", 0.1105, 0.954, 0.9703], ["O", 0.452, 0.84, 0.206], ["Mg", 0.0225, 0.9114, 0.6205], ["Mg", 0.7646, 0.9284, 0.1082], ["Mg", 0.4173, 0.1494, 0.0292], ["Ti", 0.7039, 0.6197, 0.4108], ["O", 0.0756, 0.0565, 0.4898], ["O", 0.4618, 0.1651, 0.2085], ["Mg", 0.1653, 0.9134, 0.1336], ["Ti", 0.8575, 0.4743, 0.5914], ["O", 0.1872, 0.9344, 0.6956], ["Mg", 0.6361, 0.8992, 0.8328], ["O", 0.8698, 0.3748, 0.2215], ["Mg", 0.973, 0.7756, 0.3489], ["O", 0.1059, 0.2696, 0.0435], ["O", 0.6546, 0.9824, 0.2464], ["O", 0.5907, 0.5239, 0.875], ["Mg", 0.707, 0.8852, 0.3854], ["Ti", 0.4066, 0.8189, 0.032], ["O", 0.8021, 0.7255, 0.37], ["Mg", 0.7204, 0.4303, 0.1262], ["O", 0.5708, 0.7339, 0.4091], ["O", 0.3324, 0.3279, 0.0094], ["Ti", 0.4896, 0.9704, 0.5732], ["O", 0.7748, 0.5629, 0.0184], ["O", 0.9283, 0.8565, 0.0741], ["O", 0.7808, 0.3053, 0.9881], ["O", 0.7712, 0.9618, 0.9238], ["Ti", 0.2114, 0.3669, 0.1341], ["O", 0.5536, 0.837, 0.9702], ["O", 0.9563, 0.5081, 0.4584], ["O", 0.9221, 0.3352, 0.6429], ["Mg", 0.1983, 0.1117, 0.6132], ["Ti", 0.6393, 0.6721, 0.9798], ["Mg", 0.3868, 0.0087, 0.2544], ["O", 0.8816, 0.9377, 0.3732], ["O", 0.8848, 0.0445, 0.6279], ["O", 0.978, 0.5668, 0.6802], ["Ti", 0.1285, 0.1659, 0.3538], ["O", 0.347, 0.8284, 0.8555], ["O", 0.5363, 0.2922, 0.8677], ["O", 0.1438, 0.4487, 0.8519], ["O", 0.3558, 0.3273, 0.7151], ["Ti", 0.4423, 0.1976, 0.7521]]}, "run_times": ["r²SCAN and HSE06 on the channel's crystal in our DFT code (4 atoms): 11 s on 16 vCPUs (Intel Xeon).", "melt, quench and vibrations of the glass with PET-MAD, 6 runs (115 atoms): 2,374 to 3,459 s each on 4 vCPUs (AMD EPYC).", "r²SCAN relaxation of the glass in our DFT code, 6 runs (115 atoms): 113 to 442 s each on 16 vCPUs (AMD EPYC, Intel Xeon).", "levels of the glass in our DFT code, once with HSE06 and twice with dielectric-dependent PBE0, 6 runs (115 atoms): 313 to 863 s each on 16 vCPUs (AMD EPYC, Intel Xeon).", "melt and quench of the insulator on the channel with PET-MAD, 10 runs (297 atoms): 1,488 to 5,029 s each on 16 vCPUs (AMD EPYC, Intel Xeon).", "r²SCAN relaxation of the stack in our DFT code, 10 runs (387 atoms): 340 to 1,315 s each on 16 vCPUs (AMD EPYC, Intel Xeon)."]}